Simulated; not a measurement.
{"formula": "CdInSbTe", "space_group": "R3m", "property": "refractive index and optical absorption", "method": {"name": "r²SCAN+rVV10 by independent particles, moved to HSE06's gap, without excitons, local fields, phonons or spin–orbit coupling", "program": "dft", "known_error": "In our tests on 54 crystals with direct gaps over 1.2 eV, it missed the refractive index measured below the gap by 3% on average, while Abbe numbers were about a quarter too high, and absorption near the edge was often only half the measured."}, "notes": ["If p, d or f levels of Sb and Te form a band edge, spin–orbit coupling mixes them, which can shrink the spread between polarisations.", "The remaining notes are on the crystal's structure and ground state.", "The ground state's two gaps alone don't show whether spin–orbit coupling has inverted the bands.", "Without spin–orbit coupling, a narrow gap in r²SCAN+rVV10 of a compound of Sb, Te, Hg or Tl can be too wide as well as too narrow.", "With spin–orbit coupling a gap in r²SCAN+rVV10 is usually too narrow, unless the bands are inverted, so it needn't be nearer the real one than the gap without."], "caution": "Some of these results are doubtful; see the notes after them.", "structure": {"cell": {"a": 4.605, "c": 22.667}, "sites": [["Cd", "3a", 0, 0, 0], ["In", "3a", 0, 0, 0.4961], ["Sb", "3a", 0, 0, 0.123], ["Te", "3a", 0, 0, 0.6218]], "relaxed_in": "r²SCAN+rVV10", "starting_structure": "a calculated one, made by putting other elements into a structure from the Materials Project or the Crystallography Open Database and relaxing it with the learned potential PET-OMat"}, "values": {"refractive_index_at_long_wavelengths": 3.2, "electronic_permittivity": 10.2, "refractive_index_at_589_nm": 3.62, "refractive_index_at_589_nm_by_polarisation": {"across c": 3.56, "along c": 3.75}, "birefringence_at_long_wavelengths": 0.105, "birefringence_at_589_nm": 0.188, "abbe_number": null, "onset_of_direct_absorption_at_1_per_μm_eV": 0.9, "onset_above_band_gap_eV": 0.08, "onset_of_direct_absorption_at_10_per_μm_eV": 2.0, "direct_absorption_at_589_nm_per_μm": 11, "efficiency_of_an_ideal_solar_cell_0.5_μm_thick_by_direct_absorption_percent": 24.6}, "ground_state": {"method": "r²SCAN+rVV10", "program": "dft", "energy_above_hull_meV_per_atom": 17, "magnetic_order": "none"}, "notes_on_the_results": {"notes": ["Every transition is moved up by 0.30 eV, which makes the least direct gap 0.82 eV, as in HSE06. That is also its band gap.", "The transition across r²SCAN+rVV10's least direct gap, at Γ, is allowed: its Kane energy 2|p|²/m is 10 eV, as a mean over polarisations (15 across c and 0.00 along c). That is summed over the 2 transitions within about 0.03 eV of the lowest. Another strong transition lies only 0.13 eV higher, and isn't counted.", "Some polarisation reaches 1 per μm at 0.86 eV, and at 1.03 eV all of them do, a spread of 0.17 eV. By axis, it is first reached at 0.86 eV across c and 1.03 eV along c.", "Up to 8 eV, the mean ε₂, smoothed, has peaks of 11 at 2.6 eV and 15 at 4.6 eV.", "Light of 589 nm lies above the direct gap, so the index there is the real part of a complex one, which we haven't tested and which can change fast with the wavelength. The mean index rises by 0.4286 from 656 to 486 nm, for an Abbe number of 6.1, which doesn't count, since the crystal absorbs at or near those wavelengths.", "Sunlight (AM1.5G) offers 53.5 mA/cm² above the band gap of 0.82 eV, of which a film 500 nm thick on a mirror, with no reflection at its front, absorbs 50.4. With only the radiative loss of a perfect absorber with that gap, a film's efficiency would be 24.6%.", "Spin–orbit coupling, which is left out, narrows the least direct gap by 0.27 eV, and may move the onsets by as much. A solar cell's efficiency could be far from this one.", "The onsets share the error of HSE06's gap. In our tests on 27 semiconductors to which it gave under 1 eV, HSE06 missed the measured gap by 0.2 eV on average."]}, "run_times": {"this_property": ["HSE06 single point (4 atoms, 108 k-points): 15 s on 16 vCPUs (AMD EPYC).", "r²SCAN+rVV10 single point with independent-particle optics, 2 runs (4 atoms, 256 k-points): 17 s (1 k-point for the optics, 8 empty bands) and 4.6 min (25 empty bands) on 4 vCPUs (AMD EPYC).", "Together these used 23 vCPU-minutes."]}}